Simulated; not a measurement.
{"pair": "Cr–Kr", "atomic_numbers": [24, 36], "series": ["Short-range repulsion between Cr and another atom", "Short-range repulsion between Kr and another atom"], "about": "The energy of two neutral atoms as they're pushed together, over that of the separate atoms in the same method. It sets how an ion scatters and slows in plasma etching, sputtering and implantation. Each value is that of the lowest electronic state found with the nuclei at rest. A real collision can be too fast to stay in that state, and can eject electrons, and in a solid the neighbours change the last few eV.", "method": "All-electron calculations in PySCF, spin-unrestricted, with scalar relativity (spin-free X2C), Gaussian nuclei, density fitting and no spin–orbit coupling. The basis is Dyall's uncontracted all-electron triple-zeta one, to which we added even-tempered diffuse functions, and d and f functions in its gaps. It has no counterpoise correction. Of the functionals, r²SCAN is the main one, and only ωB97M-V has a term for dispersion.", "search": "At each distance r²SCAN searched the spins and the numbers of filled σ, π, δ and φ orbitals, in the like double-zeta basis, with real orbitals and the symmetry C2v. It moved one electron at a time, tried the neighbouring distances' configurations and orbitals, and tried opposite spins on the two atoms. The other methods ranked up to twelve of its configurations within 2 eV of its lowest, in that basis. Its own lowest few and each of theirs were then run in the triple-zeta basis, where each method gives its lowest. They all start from r²SCAN's orbitals, so they can miss a state that it puts higher or lacks, as where Hartree–Fock would part the two spins further, or slide into another of the same symmetry. No solution's stability was tested, so one may be a saddle point, and too high. For each free atom, up to eight within 2 eV were run in every method. A d-block atom was also run from every high-spin filling of its s and d orbitals, and of their hybrids. Under about 100 eV, Hartree–Fock then made a like search of its own for the pair, and gives the lower of its two results. MP2 and CCSD(T) weren't run on that search's states.", "correlated_methods": "CCSD(T) is unrestricted MP2 in the triple-zeta basis, plus the difference between CCSD(T) and MP2 in the double-zeta one, without its highest empty orbitals. For the pair it's the lowest over the configurations that are lowest in r²SCAN, ωB97M-V or MP2. A run with an amplitude over 0.6 has broken down, and isn't counted, for the pair or for an atom. CCSD(T) also needs the same Hartree–Fock determinant in both bases. So under 100 eV it isn't given where a jump in the difference between their MP2 correlation energies suggests otherwise, as at about 0.2% of points. MP2 and CCSD(T) correlate the outer 32 of the 60 electrons, and are given only at distances where a gap still lies between those and the rest. In MP2 tests of four heavy pairs that freeze shallow shells, that raised the repulsion by up to 4% at 20 to 110 eV, and by up to 16% at a few eV.", "formulas": "ZBL, Kr–C and Molière aren't calculations of this pair. They're the general screened Coulomb formulas that simulators of sputtering and implantation use, with the last two on Firsov's screening length, as in SDTrimSP's manual (Mutzke et al., report IPP 2019-02).", "numerical_checks": "A sample of 89 pairs was searched again, about twice as widely. Atoms with open d shells are the hardest to search, and there is one such atom in 39 of those pairs, and two in 14. Of the sample's 1845 distances, the second search was over 0.05 eV lower at 5 (at worst by 0.08 eV, for Mg–La at 2.2 Å, or 4% of its energy of 2.11 eV), and the first at 4 (at worst by 0.12 eV, for Br–Zr at 2 Å, or 7.1% of its energy of -1.67 eV). At 24 test geometries of 12 pairs, a much finer grid, exact integrals on the same density, and dropping fewer nearly dependent functions each moved r²SCAN's repulsion by at most 0.004 eV, and at most 0.7%.", "lab_check": "This sort of pair hasn't been checked against measurements, which we have only for pairs of noble gases. Pairs of noble gases missed our check against 26 curves of 14 pairs, which were fitted to the scattering of fast beams between 1954 and 1974, and mostly come from one review (Leonas, Sov. Phys. Usp. 15, 266 (1973)). At the middles of those curves, from 0.4 to 78 eV, r²SCAN's closest approach is off by a mean 5.4% (the mark was 5%, the signed mean is +3.7% and the worst 13%), CCSD(T)'s by 5.4% and the ZBL formula's by 9.7%. In its changes between pairs, of a mean 0.61 Å, r²SCAN is off by 21% (the mark was a third), with the right sign in 219 of the 222 over 0.1 Å.", "doubts": ["Some of these results are doubtful; see the notes after them."], "free_atoms_in_r²SCAN": {"Cr": {"spin": 6, "highest_filled_level_eV": -3.82}, "Kr": {"spin": 0, "highest_filled_level_eV": -9.65}}, "energies_eV": [{"distance_Å": 0.25, "r²SCAN": 9075.2, "LDA": 9053.4, "PBE0": 9070.3, "ωB97M-V": 9074.7, "Hartree–Fock": 9084.4, "ZBL": 9184.9, "Kr–C": 9129.1, "Molière": 9104.8}, {"distance_Å": 0.3, "r²SCAN": 5962.9, "LDA": 5944.5, "PBE0": 5958.5, "ωB97M-V": 5962.5, "Hartree–Fock": 5970.5, "ZBL": 5968.3, "Kr–C": 5981.5, "Molière": 6167.4}, {"distance_Å": 0.35, "r²SCAN": 4093.7, "LDA": 4078.5, "PBE0": 4090.4, "ωB97M-V": 4093.4, "Hartree–Fock": 4101.1, "ZBL": 4047.1, "Kr–C": 4080.5, "Molière": 4372.7}, {"distance_Å": 0.4, "r²SCAN": 2788.6, "LDA": 2777.1, "PBE0": 2786.1, "ωB97M-V": 2788.7, "Hartree–Fock": 2792.9, "MP2": 2789.5, "CCSD(T)": 2789.8, "ZBL": 2837.3, "Kr–C": 2870.5, "Molière": 3201.8}, {"distance_Å": 0.45, "r²SCAN": 1965.3, "LDA": 1955.9, "PBE0": 1963.5, "ωB97M-V": 1965.5, "Hartree–Fock": 1968.9, "MP2": 1965.4, "CCSD(T)": 1965.8, "ZBL": 2043.2, "Kr–C": 2069.6, "Molière": 2399.8}, {"distance_Å": 0.5, "r²SCAN": 1433.8, "LDA": 1425.8, "PBE0": 1432.7, "ωB97M-V": 1434.4, "Hartree–Fock": 1437.9, "MP2": 1433.9, "CCSD(T)": 1434.4, "ZBL": 1504.0, "Kr–C": 1523.0, "Molière": 1830.1}, {"distance_Å": 0.6, "r²SCAN": 824.9, "LDA": 818.2, "PBE0": 824.5, "ωB97M-V": 825.6, "Hartree–Fock": 831.6, "MP2": 824.4, "CCSD(T)": 825.8, "ZBL": 858.2, "Kr–C": 866.4, "Molière": 1103.8}, {"distance_Å": 0.7, "r²SCAN": 500.2, "LDA": 494.3, "PBE0": 500.1, "ωB97M-V": 500.9, "Hartree–Fock": 507.1, "MP2": 498.7, "CCSD(T)": 500.9, "ZBL": 515.9, "Kr–C": 518.9, "Molière": 688.4}, {"distance_Å": 0.8, "r²SCAN": 308.9, "LDA": 303.8, "PBE0": 308.6, "ωB97M-V": 309.0, "Hartree–Fock": 315.7, "MP2": 307.3, "CCSD(T)": 309.1, "ZBL": 322.4, "Kr–C": 323.1, "Molière": 439.1}, {"distance_Å": 0.9, "r²SCAN": 192.6, "LDA": 188.1, "PBE0": 192.8, "ωB97M-V": 193.2, "Hartree–Fock": 199.6, "MP2": 191.1, "CCSD(T)": 193.1, "ZBL": 207.6, "Kr–C": 207.2, "Molière": 284.8}, {"distance_Å": 1.0, "r²SCAN": 123.6, "LDA": 119.6, "PBE0": 123.9, "ωB97M-V": 124.2, "Hartree–Fock": 129.8, "MP2": 121.3, "CCSD(T)": 123.9, "ZBL": 137.0, "Kr–C": 135.9, "Molière": 187.0}, {"distance_Å": 1.1, "r²SCAN": 81.68, "LDA": 78.43, "PBE0": 81.55, "ωB97M-V": 81.78, "Hartree–Fock": 86.58, "MP2": 80.84, "CCSD(T)": 81.72, "ZBL": 92.27, "Kr–C": 90.74, "Molière": 124.1}, {"distance_Å": 1.2, "r²SCAN": 54.03, "LDA": 51.16, "PBE0": 53.94, "ωB97M-V": 54.08, "Hartree–Fock": 58.68, "MP2": 53.22, "CCSD(T)": 54.09, "ZBL": 63.31, "Kr–C": 61.4, "Molière": 83.04}, {"distance_Å": 1.3, "r²SCAN": 36.38, "LDA": 33.82, "PBE0": 36.33, "ωB97M-V": 36.37, "Hartree–Fock": 40.78, "MP2": 35.56, "CCSD(T)": 36.42, "ZBL": 44.16, "Kr–C": 41.98, "Molière": 55.95}, {"distance_Å": 1.4, "r²SCAN": 24.75, "LDA": 22.47, "PBE0": 24.72, "ωB97M-V": 24.69, "Hartree–Fock": 28.82, "MP2": 24.04, "CCSD(T)": 24.75, "ZBL": 31.28, "Kr–C": 28.96, "Molière": 37.93}, {"distance_Å": 1.5, "r²SCAN": 16.95, "LDA": 14.93, "PBE0": 16.93, "ωB97M-V": 16.81, "Hartree–Fock": 20.32, "MP2": 17.08, "CCSD(T)": 17.01, "ZBL": 22.46, "Kr–C": 20.11, "Molière": 25.84}, {"distance_Å": 1.6, "r²SCAN": 11.68, "LDA": 9.895, "PBE0": 11.66, "ωB97M-V": 11.46, "Hartree–Fock": 14.2, "MP2": 11.83, "CCSD(T)": 11.64, "ZBL": 16.33, "Kr–C": 14.04, "Molière": 17.68}, {"distance_Å": 1.8, "r²SCAN": 5.718, "LDA": 4.379, "PBE0": 5.681, "ωB97M-V": 5.327, "Hartree–Fock": 6.961, "MP2": 5.564, "CCSD(T)": 5.463, "ZBL": 8.942, "Kr–C": 6.944, "Molière": 8.375}, {"distance_Å": 2.0, "r²SCAN": 2.643, "LDA": 2.013, "PBE0": 2.704, "ωB97M-V": 2.544, "Hartree–Fock": 3.506, "MP2": 2.543, "CCSD(T)": 2.63, "ZBL": 5.09, "Kr–C": 3.482, "Molière": 4.016}, {"distance_Å": 2.2, "r²SCAN": 1.235, "LDA": 0.786, "PBE0": 1.306, "ωB97M-V": 1.317, "Hartree–Fock": 1.858, "MP2": 1.19, "CCSD(T)": 1.23, "ZBL": 2.991, "Kr–C": 1.765, "Molière": 1.945}, {"distance_Å": 2.4, "r²SCAN": 0.591, "LDA": 0.263, "PBE0": 0.664, "ωB97M-V": 0.673, "Hartree–Fock": 1.057, "MP2": 0.587, "CCSD(T)": 0.599, "ZBL": 1.802, "Kr–C": 0.903, "Molière": 0.95}, {"distance_Å": 2.6, "r²SCAN": 0.29, "LDA": 0.045, "PBE0": 0.357, "ωB97M-V": 0.374, "Hartree–Fock": 0.649, "MP2": 0.31, "CCSD(T)": 0.309, "ZBL": 1.108, "Kr–C": 0.465, "Molière": 0.467}, {"distance_Å": 2.8, "r²SCAN": 0.143, "LDA": -0.045, "PBE0": 0.202, "ωB97M-V": 0.227, "Hartree–Fock": 0.424, "MP2": 0.172, "CCSD(T)": 0.167, "ZBL": 0.691, "Kr–C": 0.241, "Molière": 0.231}, {"distance_Å": 3.0, "r²SCAN": 0.067, "LDA": -0.078, "PBE0": 0.117, "ωB97M-V": 0.149, "Hartree–Fock": 0.289, "MP2": 0.096, "CCSD(T)": 0.091, "ZBL": 0.436, "Kr–C": 0.125, "Molière": 0.115}], "closest_approach": {"about": "The turning point of a head-on collision with that energy in the centre-of-mass frame, by interpolating each method's energies.", "values": [{"energy_eV": 1, "distance_Å": {"r²SCAN": 2.257, "LDA": 2.151, "PBE0": 2.277, "ωB97M-V": 2.281, "Hartree–Fock": 2.422, "MP2": 2.248, "CCSD(T)": 2.256, "ZBL": 2.643, "Kr–C": 2.369, "Molière": 2.386}, "formulas'_errors_in_%_of_r²SCAN's_distance": {"ZBL": 17.1, "Kr–C": 5.0, "Molière": 5.7}, "of_the_methods_but_Hartree–Fock": {"spread_in_%_of_r²SCAN's_distance": 5.8, "against_ZBL": "all stop the atoms closer together"}}, {"energy_eV": 3, "distance_Å": {"r²SCAN": 1.967, "LDA": 1.899, "PBE0": 1.972, "ωB97M-V": 1.954, "Hartree–Fock": 2.048, "MP2": 1.957, "CCSD(T)": 1.964, "ZBL": 2.199, "Kr–C": 2.044, "Molière": 2.08}, "formulas'_errors_in_%_of_r²SCAN's_distance": {"ZBL": 11.8, "Kr–C": 3.9, "Molière": 5.8}, "of_the_methods_but_Hartree–Fock": {"spread_in_%_of_r²SCAN's_distance": 3.7, "against_ZBL": "all stop the atoms closer together"}}, {"energy_eV": 10, "distance_Å": {"r²SCAN": 1.643, "LDA": 1.597, "PBE0": 1.642, "ωB97M-V": 1.635, "Hartree–Fock": 1.697, "MP2": 1.645, "CCSD(T)": 1.64, "ZBL": 1.762, "Kr–C": 1.696, "Molière": 1.752}, "formulas'_errors_in_%_of_r²SCAN's_distance": {"ZBL": 7.2, "Kr–C": 3.2, "Molière": 6.7}, "of_the_methods_but_Hartree–Fock": {"spread_in_%_of_r²SCAN's_distance": 2.9, "against_ZBL": "all stop the atoms closer together"}}, {"energy_eV": 30, "distance_Å": {"r²SCAN": 1.35, "LDA": 1.329, "PBE0": 1.349, "ωB97M-V": 1.35, "Hartree–Fock": 1.388, "MP2": 1.343, "CCSD(T)": 1.35, "ZBL": 1.412, "Kr–C": 1.39, "Molière": 1.461}, "formulas'_errors_in_%_of_r²SCAN's_distance": {"ZBL": 4.6, "Kr–C": 3.0, "Molière": 8.2}, "of_the_methods_but_Hartree–Fock": {"spread_in_%_of_r²SCAN's_distance": 1.5, "against_ZBL": "all stop the atoms closer together"}}, {"energy_eV": 100, "distance_Å": {"r²SCAN": 1.051, "LDA": 1.042, "PBE0": 1.051, "ωB97M-V": 1.051, "Hartree–Fock": 1.064, "MP2": 1.047, "CCSD(T)": 1.051, "ZBL": 1.079, "Kr–C": 1.076, "Molière": 1.154}, "formulas'_errors_in_%_of_r²SCAN's_distance": {"ZBL": 2.7, "Kr–C": 2.4, "Molière": 9.8}, "of_the_methods_but_Hartree–Fock": {"spread_in_%_of_r²SCAN's_distance": 0.9, "against_ZBL": "all stop the atoms closer together"}}, {"energy_eV": 300, "distance_Å": {"r²SCAN": 0.806, "LDA": 0.803, "PBE0": 0.806, "ωB97M-V": 0.806, "Hartree–Fock": 0.811, "MP2": 0.805, "CCSD(T)": 0.806, "ZBL": 0.816, "Kr–C": 0.816, "Molière": 0.888}, "formulas'_errors_in_%_of_r²SCAN's_distance": {"ZBL": 1.2, "Kr–C": 1.3, "Molière": 10.1}, "of_the_methods_but_Hartree–Fock": {"spread_in_%_of_r²SCAN's_distance": 0.5, "against_ZBL": "all stop the atoms closer together"}}, {"energy_eV": 1000, "distance_Å": {"r²SCAN": 0.564, "LDA": 0.562, "PBE0": 0.564, "ωB97M-V": 0.564, "Hartree–Fock": 0.565, "MP2": 0.564, "CCSD(T)": 0.564, "ZBL": 0.572, "Kr–C": 0.574, "Molière": 0.62}, "formulas'_errors_in_%_of_r²SCAN's_distance": {"ZBL": 1.4, "Kr–C": 1.8, "Molière": 10.1}, "of_the_methods_but_Hartree–Fock": {"spread_in_%_of_r²SCAN's_distance": 0.3, "against_ZBL": "all stop the atoms closer together"}}, {"energy_eV": 3000, "distance_Å": {"r²SCAN": 0.3902, "LDA": 0.3897, "PBE0": 0.3901, "ωB97M-V": 0.3902, "Hartree–Fock": 0.3904, "ZBL": 0.3919, "Kr–C": 0.3935, "Molière": 0.411}, "formulas'_errors_in_%_of_r²SCAN's_distance": {"ZBL": 0.4, "Kr–C": 0.9, "Molière": 5.3}, "of_the_methods_but_Hartree–Fock": {"spread_in_%_of_r²SCAN's_distance": 0.1, "against_ZBL": "all stop the atoms closer together"}}]}, "momentum_transfer_cross_section": {"about": "The classical scattering integral of 1 − cos θ over the impact area, at that energy in the centre-of-mass frame, by our own quadrature. A calculated curve counts only where it's positive, so the pair's attraction is left out. The nuclear stopping is the energy that the moving atom loses to one at rest, integrated over the impact area, and so is that area times half its loss in a head-on collision. It's for the elements' mean masses, and leaves out electronic stopping.", "values": [{"energy_eV": 100, "area_Å²": {"r²SCAN": 4.06, "LDA": 3.98, "PBE0": 4.05, "ωB97M-V": 4.06, "Hartree–Fock": 4.19, "MP2": 4.03, "CCSD(T)": 4.06, "ZBL": 4.31, "Kr–C": 4.27, "Molière": 4.84}, "formulas'_errors_in_%_of_r²SCAN's_area": {"ZBL": 6.4, "Kr–C": 5.3, "Molière": 19.4}, "nuclear_stopping": {"Cr on Kr": {"energy_in_the_laboratory_eV": 162, "eV_Å²": {"r²SCAN": 311.0, "ZBL": 330.0}}, "Kr on Cr": {"energy_in_the_laboratory_eV": 261, "eV_Å²": {"r²SCAN": 501.0, "ZBL": 532.0}}}}, {"energy_eV": 300, "area_Å²": {"r²SCAN": 2.45, "LDA": 2.42, "PBE0": 2.45, "ωB97M-V": 2.45, "Hartree–Fock": 2.49, "MP2": 2.44, "CCSD(T)": 2.45, "ZBL": 2.54, "Kr–C": 2.54, "Molière": 2.98}, "formulas'_errors_in_%_of_r²SCAN's_area": {"ZBL": 3.7, "Kr–C": 3.8, "Molière": 21.7}, "nuclear_stopping": {"Cr on Kr": {"energy_in_the_laboratory_eV": 486, "eV_Å²": {"r²SCAN": 563.0, "ZBL": 583.0}}, "Kr on Cr": {"energy_in_the_laboratory_eV": 783, "eV_Å²": {"r²SCAN": 907.0, "ZBL": 940.0}}}}, {"energy_eV": 1000, "area_Å²": {"r²SCAN": 1.28, "LDA": 1.27, "PBE0": 1.27, "ωB97M-V": 1.28, "Hartree–Fock": 1.28, "MP2": 1.27, "CCSD(T)": 1.28, "ZBL": 1.3, "Kr–C": 1.31, "Molière": 1.55}, "formulas'_errors_in_%_of_r²SCAN's_area": {"ZBL": 2.0, "Kr–C": 2.6, "Molière": 21.5}, "nuclear_stopping": {"Cr on Kr": {"energy_in_the_laboratory_eV": 1620, "eV_Å²": {"r²SCAN": 977.0, "ZBL": 996.0}}, "Kr on Cr": {"energy_in_the_laboratory_eV": 2612, "eV_Å²": {"r²SCAN": 1570.0, "ZBL": 1610.0}}}}, {"energy_eV": 3000, "area_Å²": {"r²SCAN": 0.626, "LDA": 0.624, "PBE0": 0.626, "ωB97M-V": 0.626, "Hartree–Fock": 0.627, "ZBL": 0.641, "Kr–C": 0.647, "Molière": 0.734}, "formulas'_errors_in_%_of_r²SCAN's_area": {"ZBL": 2.4, "Kr–C": 3.3, "Molière": 17.3}, "nuclear_stopping": {"Cr on Kr": {"energy_in_the_laboratory_eV": 4861, "eV_Å²": {"r²SCAN": 1440.0, "ZBL": 1470.0}}, "Kr on Cr": {"energy_in_the_laboratory_eV": 7835, "eV_Å²": {"r²SCAN": 2320.0, "ZBL": 2370.0}}}}]}, "electronic_states": {"about": "In r²SCAN. The screening is the energy as a share of the bare nuclei's repulsion. The spin is the excess of electrons with one spin over those with the other, or 2S. Where S² is well over S(S + 1), the determinant mixes several spin states, and its spin needn't be the true ground state's. Other methods' spins are given where their lowest configuration's differs. A dipole is positive if the second atom's end is. The next configuration's energy is over the lowest's, and is given only where one that was run lies within 1 eV. It has to differ in its numbers of σ, π, δ or φ electrons, or of doubly filled orbitals.", "values": [{"distance_Å": 0.25, "screening": 0.182, "electrons": "25 σ, 24 π, 11 δ", "spin": 2, "S²": 2.01, "highest_filled_level_eV": -3.55, "dipole_D": 0.96, "spin_in_other_methods": {"LDA": 0, "PBE0": 0, "ωB97M-V": 0}, "next_configuration_eV": 0.03, "starts_tried": 19}, {"distance_Å": 0.3, "screening": 0.144, "electrons": "26 σ, 24 π, 10 δ", "spin": 2, "S²": 2.01, "highest_filled_level_eV": -4.29, "dipole_D": 1.57, "next_configuration_eV": 0.06, "starts_tried": 24}, {"distance_Å": 0.35, "screening": 0.115, "electrons": "28 σ, 24 π, 8 δ", "spin": 0, "S²": 0.56, "highest_filled_level_eV": -3.2, "dipole_D": 1.62, "spin_in_other_methods": {"Hartree–Fock": 2}, "next_configuration_eV": 0.01, "starts_tried": 20}, {"distance_Å": 0.4, "screening": 0.0897, "electrons": "27 σ, 25 π, 8 δ", "spin": 2, "S²": 2.01, "highest_filled_level_eV": -3.13, "dipole_D": 2.5, "next_configuration_eV": 0.45, "starts_tried": 19}, {"distance_Å": 0.45, "screening": 0.0711, "electrons": "27 σ, 25 π, 8 δ", "spin": 2, "S²": 2.01, "highest_filled_level_eV": -3.27, "dipole_D": 1.97, "next_configuration_eV": 0.02, "starts_tried": 18}, {"distance_Å": 0.5, "screening": 0.0576, "electrons": "26 σ, 26 π, 8 δ", "spin": 2, "S²": 2.04, "highest_filled_level_eV": -3.2, "dipole_D": 3.43, "next_configuration_eV": 0.53, "starts_tried": 16}, {"distance_Å": 0.6, "screening": 0.0398, "electrons": "26 σ, 26 π, 8 δ", "spin": 2, "S²": 2.02, "highest_filled_level_eV": -4.45, "dipole_D": 2.73, "starts_tried": 13}, {"distance_Å": 0.7, "screening": 0.0281, "electrons": "25 σ, 27 π, 8 δ", "spin": 2, "S²": 2.01, "highest_filled_level_eV": -4.39, "dipole_D": 2.06, "spin_in_other_methods": {"LDA": 0, "MP2": 0, "CCSD(T)": 0}, "next_configuration_eV": 0.26, "starts_tried": 12}, {"distance_Å": 0.8, "screening": 0.0199, "electrons": "24 σ, 28 π, 8 δ", "spin": 0, "S²": 0.0, "highest_filled_level_eV": -4.56, "dipole_D": 0.49, "next_configuration_eV": 0.16, "starts_tried": 11}, {"distance_Å": 0.9, "screening": 0.0139, "electrons": "26 σ, 26 π, 8 δ", "spin": 2, "S²": 2.01, "highest_filled_level_eV": -4.54, "dipole_D": 0.48, "next_configuration_eV": 0.31, "starts_tried": 19}, {"distance_Å": 1.0, "screening": 0.00994, "electrons": "26 σ, 26 π, 8 δ", "spin": 2, "S²": 2.05, "highest_filled_level_eV": -4.24, "dipole_D": 0.37, "spin_in_other_methods": {"Hartree–Fock": 4}, "next_configuration_eV": 0.1, "starts_tried": 27}, {"distance_Å": 1.1, "screening": 0.00722, "electrons": "28 σ, 26 π, 6 δ", "spin": 4, "S²": 6.02, "highest_filled_level_eV": -4.55, "dipole_D": -0.19, "next_configuration_eV": 0.16, "starts_tried": 22}, {"distance_Å": 1.2, "screening": 0.00521, "electrons": "28 σ, 26 π, 6 δ", "spin": 4, "S²": 6.02, "highest_filled_level_eV": -4.71, "dipole_D": -0.69, "next_configuration_eV": 0.99, "starts_tried": 18}, {"distance_Å": 1.3, "screening": 0.0038, "electrons": "28 σ, 26 π, 6 δ", "spin": 4, "S²": 6.02, "highest_filled_level_eV": -4.36, "dipole_D": -0.76, "starts_tried": 17}, {"distance_Å": 1.4, "screening": 0.00279, "electrons": "28 σ, 26 π, 6 δ", "spin": 4, "S²": 6.02, "highest_filled_level_eV": -3.99, "dipole_D": -0.6, "starts_tried": 17}, {"distance_Å": 1.5, "screening": 0.00204, "electrons": "28 σ, 26 π, 6 δ", "spin": 4, "S²": 6.03, "highest_filled_level_eV": -3.69, "dipole_D": -0.3, "starts_tried": 17}, {"distance_Å": 1.6, "screening": 0.0015, "electrons": "28 σ, 26 π, 6 δ", "spin": 4, "S²": 6.05, "highest_filled_level_eV": -3.49, "dipole_D": 0.16, "spin_in_other_methods": {"Hartree–Fock": 6}, "next_configuration_eV": 0.68, "starts_tried": 17}, {"distance_Å": 1.8, "screening": 0.000827, "electrons": "28 σ, 26 π, 6 δ", "spin": 6, "S²": 12.0, "highest_filled_level_eV": -2.84, "dipole_D": 3.86, "spin_in_other_methods": {"LDA": 4, "PBE0": 4, "ωB97M-V": 4, "CCSD(T)": 4}, "next_configuration_eV": 0.01, "starts_tried": 18}, {"distance_Å": 2.0, "screening": 0.000425, "electrons": "28 σ, 26 π, 6 δ", "spin": 6, "S²": 12.0, "highest_filled_level_eV": -2.98, "dipole_D": 3.65, "spin_in_other_methods": {"ωB97M-V": 4}, "next_configuration_eV": 0.41, "starts_tried": 17}, {"distance_Å": 2.2, "screening": 0.000218, "electrons": "28 σ, 26 π, 6 δ", "spin": 6, "S²": 12.0, "highest_filled_level_eV": -3.14, "dipole_D": 3.28, "next_configuration_eV": 0.69, "starts_tried": 17}, {"distance_Å": 2.4, "screening": 0.000114, "electrons": "28 σ, 26 π, 6 δ", "spin": 6, "S²": 12.0, "highest_filled_level_eV": -3.32, "dipole_D": 2.8, "next_configuration_eV": 0.9, "starts_tried": 17}, {"distance_Å": 2.6, "screening": 6.06e-05, "electrons": "28 σ, 26 π, 6 δ", "spin": 6, "S²": 12.0, "highest_filled_level_eV": -3.47, "dipole_D": 2.29, "starts_tried": 17}, {"distance_Å": 2.8, "screening": 3.22e-05, "electrons": "28 σ, 26 π, 6 δ", "spin": 6, "S²": 12.0, "highest_filled_level_eV": -3.58, "dipole_D": 1.79, "starts_tried": 17}, {"distance_Å": 3.0, "screening": 1.62e-05, "electrons": "28 σ, 26 π, 6 δ", "spin": 6, "S²": 12.0, "highest_filled_level_eV": -3.66, "dipole_D": 1.36, "starts_tried": 17}]}, "convergence_with_the_basis": [{"distance_Å": 0.4, "r²SCAN_eV": {"double_zeta": 2816.4, "triple_zeta": 2788.6, "quadruple_zeta": 2787.0}, "triple_over_quadruple_in_%": 0.1}, {"distance_Å": 0.8, "r²SCAN_eV": {"double_zeta": 312.3, "triple_zeta": 308.9, "quadruple_zeta": 308.2}, "triple_over_quadruple_in_%": 0.2}, {"distance_Å": 1.4, "r²SCAN_eV": {"double_zeta": 24.89, "triple_zeta": 24.75, "quadruple_zeta": 24.69}, "triple_over_quadruple_in_%": 0.2}, {"distance_Å": 2.0, "r²SCAN_eV": {"double_zeta": 2.559, "triple_zeta": 2.643, "quadruple_zeta": 2.636}, "triple_over_quadruple_in_%": 0.3}], "against_VASP": {"about": "How close VASP's PAW files can come. These are other runs than those above: r²SCAN without spin and with Fermi smearing of 0.3 eV, for the pair and its atoms, so that both codes treat spin and occupations alike. The values are free energies. VASP had its PBE-made files, a cubic box of 11 Å and the stated cutoff. Its error is against PySCF with all electrons, and includes those of its frozen cores, its overlapping spheres, its cutoff and its box, and that of PySCF's basis. The box's reached 3.5% in tests with Cs, at 3 eV. VASP's error is given as a percentage only where the all-electron repulsion is over 3 eV. A null is a run that didn't converge or finish, as VASP's may not where its spheres overlap far.", "values": [{"distance_Å": 0.9, "all_electrons_eV": 187.9, "VASP_eV": {"Cr and Kr at 400 eV": 132.4, "Cr_pv and Kr at 400 eV": 180.1, "Cr_sv_GW and Kr_GW at 900 eV": 148.5}, "error_in_%": {"Cr and Kr at 400 eV": -29.5, "Cr_pv and Kr at 400 eV": -4.2, "Cr_sv_GW and Kr_GW at 900 eV": -21.0}}, {"distance_Å": 1.0, "all_electrons_eV": 119.0, "VASP_eV": {"Cr and Kr at 400 eV": 98.79, "Cr_pv and Kr at 400 eV": 123.2, "Cr_sv_GW and Kr_GW at 900 eV": 96.67}, "error_in_%": {"Cr and Kr at 400 eV": -17.0, "Cr_pv and Kr at 400 eV": 3.5, "Cr_sv_GW and Kr_GW at 900 eV": -18.8}}, {"distance_Å": 1.1, "all_electrons_eV": 77.36, "VASP_eV": {"Cr and Kr at 400 eV": 72.66, "Cr_pv and Kr at 400 eV": 83.87, "Cr_sv_GW and Kr_GW at 900 eV": 65.56}, "error_in_%": {"Cr and Kr at 400 eV": -6.1, "Cr_pv and Kr at 400 eV": 8.4, "Cr_sv_GW and Kr_GW at 900 eV": -15.3}}, {"distance_Å": 1.2, "all_electrons_eV": 50.4, "VASP_eV": {"Cr and Kr at 400 eV": 51.62, "Cr_pv and Kr at 400 eV": 56.32, "Cr_sv_GW and Kr_GW at 900 eV": 45.02}, "error_in_%": {"Cr and Kr at 400 eV": 2.4, "Cr_pv and Kr at 400 eV": 11.7, "Cr_sv_GW and Kr_GW at 900 eV": -10.7}}, {"distance_Å": 1.3, "all_electrons_eV": 33.13, "VASP_eV": {"Cr and Kr at 400 eV": 35.57, "Cr_pv and Kr at 400 eV": 37.25, "Cr_sv_GW and Kr_GW at 900 eV": 31.28}, "error_in_%": {"Cr and Kr at 400 eV": 7.4, "Cr_pv and Kr at 400 eV": 12.4, "Cr_sv_GW and Kr_GW at 900 eV": -5.6}}, {"distance_Å": 1.4, "all_electrons_eV": 21.79, "VASP_eV": {"Cr and Kr at 400 eV": 23.86, "Cr_pv and Kr at 400 eV": 24.18, "Cr_sv_GW and Kr_GW at 900 eV": 21.52}, "error_in_%": {"Cr and Kr at 400 eV": 9.5, "Cr_pv and Kr at 400 eV": 11.0, "Cr_sv_GW and Kr_GW at 900 eV": -1.2}}, {"distance_Å": 1.5, "all_electrons_eV": 14.24, "VASP_eV": {"Cr and Kr at 400 eV": 15.65, "Cr_pv and Kr at 400 eV": 15.47, "Cr_sv_GW and Kr_GW at 900 eV": 14.46}, "error_in_%": {"Cr and Kr at 400 eV": 9.9, "Cr_pv and Kr at 400 eV": 8.7, "Cr_sv_GW and Kr_GW at 900 eV": 1.5}}, {"distance_Å": 1.6, "all_electrons_eV": 9.2, "VASP_eV": {"Cr and Kr at 400 eV": 10.08, "Cr_pv and Kr at 400 eV": 9.814, "Cr_sv_GW and Kr_GW at 900 eV": 9.444}, "error_in_%": {"Cr and Kr at 400 eV": 9.5, "Cr_pv and Kr at 400 eV": 6.7, "Cr_sv_GW and Kr_GW at 900 eV": 2.7}}, {"distance_Å": 1.8, "all_electrons_eV": 3.667, "VASP_eV": {"Cr and Kr at 400 eV": 3.958, "Cr_pv and Kr at 400 eV": 3.882, "Cr_sv_GW and Kr_GW at 900 eV": 3.742}, "error_in_%": {"Cr and Kr at 400 eV": 8.0, "Cr_pv and Kr at 400 eV": 5.9, "Cr_sv_GW and Kr_GW at 900 eV": 2.1}}, {"distance_Å": 2.0, "all_electrons_eV": 1.345, "VASP_eV": {"Cr and Kr at 400 eV": 1.421, "Cr_pv and Kr at 400 eV": 1.458, "Cr_sv_GW and Kr_GW at 900 eV": 1.371}}, {"distance_Å": 2.2, "all_electrons_eV": 0.444, "VASP_eV": {"Cr and Kr at 400 eV": 0.453, "Cr_pv and Kr at 400 eV": 0.512, "Cr_sv_GW and Kr_GW at 900 eV": 0.455}}]}, "notes_on_the_results": {"doubts": ["At 1.5, 1.6 Å a coupled-cluster amplitude is over 0.25, so one determinant describes the pair poorly, and MP2 and CCSD(T) are less sure there."]}, "run_times": ["a free atom's levels in PySCF, in r²SCAN and then Hartree–Fock, to choose its frozen core, 2 runs (1 atoms): 3 to 7 s each on 16 vCPUs (AMD EPYC, Intel Xeon).", "all-electron runs of a free atom in PySCF: a search of its configurations in r²SCAN, and then LDA, PBE0, ωB97M-V, Hartree–Fock, MP2 and CCSD(T), 2 runs (1 atoms): 10 to 36 s each on 16 vCPUs (AMD EPYC).", "all-electron runs of the pair at each distance in PySCF: a search of its configurations in r²SCAN, and then LDA, PBE0, ωB97M-V, Hartree–Fock, MP2 and CCSD(T) (2 atoms): 2,998 s on 32 vCPUs (AMD EPYC).", "a search of the pair's configurations, in all-electron Hartree–Fock in PySCF (2 atoms): 1,011 s on 16 vCPUs (AMD EPYC).", "all-electron runs of a free atom in PySCF, from each high-spin filling of its s and d orbitals: r²SCAN, LDA, PBE0, ωB97M-V, Hartree–Fock, MP2 and CCSD(T) (1 atoms): 90 s on 16 vCPUs (AMD EPYC).", "all-electron r²SCAN single points without spin in PySCF, of the pair and its atoms (2 atoms): 174 s on 16 vCPUs (Intel Xeon)."]}